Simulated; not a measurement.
{"formula": "HfNb2Ge2", "space_group": "P4/mbm", "property": "optical response and colour of a metal", "method": {"name": "r²SCAN", "program": "dft", "known_error": "In our tests on 21 metals, its reflectance near 633 nm missed the measured one by 4 percentage points in the median, but by 19 to 28 in copper, TiN and AuAl₂, and in an earlier test by 38 in VN."}, "notes": ["The spectrum is that of independent particles, without local fields or spin–orbit coupling. The free electrons' damping isn't calculated, but taken as 0.1 eV. The transitions between bands are smeared by 0.1 eV, and their lifetimes, which would smooth peaks and dips, are left out.", "A reflectance is a flat surface's at normal incidence, and the colour is that of its mirror reflection in daylight. They and ε are means over polarisations. The film is free-standing and has that mean ε, and the sunlight is AM1.5G. The sphere is far smaller than the wavelength, and a value for a range is a mean over photon energy.", "The lowest plasmon is taken as the first energy at which ε₁ rises through zero with an ε₂ under 2, or under 5 if that zero is sharp. The strongest peak of energy loss can lie far higher. Over 8 eV ε₁ often grazes zero, so the plasmon can be many eV wide, and another zero could have counted. Its energy hasn't been tested against measurement."], "structure": {"cell": {"a": 6.971, "c": 3.551}, "sites": [["Hf", "2a", 0, 0, 0], ["Nb", "4h", 0.1686, 0.6686, 0.5], ["Ge", "4g", 0.3696, 0.8696, 0]], "relaxed_in": "r²SCAN", "starting_structure": "a calculated one from the Alexandria database"}, "values": {"unscreened_plasma_energy_of_free_electrons_eV": 2.61, "least_unscreened_plasma_energy_over_polarisations_eV": 2.4, "polarisation_of_plasmon_and_onset": "along c", "lowest_plasmon_eV": 19.41, "interband_onset_eV": null, "reflectance_percent": {"450 nm": 48, "550 nm": 51, "633 nm": 53, "650 nm": 53}, "permittivity_at_633_nm": {"ε1": 4.2, "ε2": 22}, "interband_ε2": {"0.5 eV": 50, "0.75 eV": 50, "1 eV": 41, "1.25 eV": 36, "1.5 eV": 27, "2 eV": 22, "3 eV": 16, "5 eV": 12}, "colour_CIELAB": {"L*": 77, "a*": 1, "b*": 3, "C*": 3}, "sunlight_absorbed_by_an_opaque_piece_percent": 44, "daylight_through_a_10_nm_film_percent": 22, "width_of_hyperbolic_range_eV": 0.0, "absorption_of_a_small_sphere_in_water_um2_per_um3": {"400 to 700 nm": 13, "700 to 1350 nm": 4.5}, "mean_interband_ε2_from_800_to_2500_nm": 41}, "ground_state": {"method": "r²SCAN", "program": "dft", "energy_above_hull_meV_per_atom": 47, "magnetic_order": "none"}, "notes_on_the_results": {"notes": ["The free electrons' plasma energy is 2.61 eV (2.4 across c and 3.0 along c). The plasmon is given for light polarised along c, where the crystal conducts best. That polarisation's ε₁ first rises through zero at 0.47 eV, but with an ε₂ of 85 that is too damped to count as a plasmon. The lowest zero that is sharp, or has little loss, is the plasmon at 19.41 eV.", "Up to 8 eV, the mean ε₂ of the transitions between bands has a local peak of 13 at 6.7 eV. For light polarised along c, the ε₂ of the transitions between bands is already over 1 at 0.3 eV, the lowest energy that is looked at, so no onset is given. A clear window, in which it stays under 1 just above the plasmon, is looked for only where the plasmon lies under 5 eV.", "At 633 nm, depending on the polarisation, it reflects 54% across c and 49% along c, a contrast of 5 points.", "The absorption of a small sphere of it in water has no strong, clear peak between 0.5 and 5 eV, but rises to 36 μm² per μm³ by 5 eV. The sphere's plasmon needs ε₁ near −3.5 and a small ε₂.", "From 5.40 eV to 6.74 eV, ε₁ is negative for one polarisation and positive for another, and that is the widest of several such stretches. But to count as hyperbolic it has to be larger in size than ε₂ in both, and no such range is 0.05 eV wide. Within that stretch it comes nearest at 5.86 eV, where ε is 2.3 + 9.2i across c and −2.3 + 9.5i along c."]}, "run_times": {"this_property": ["r²SCAN single point with independent-particle optics (10 atoms, 350 k-points, 175-point k-mesh for the optics, 165 bands, k·p interpolation between the k-points): 69 s on 4 vCPUs (Intel Xeon)."]}}